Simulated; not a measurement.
{"formula": "ZrVTe4", "space_group": "C2/m", "property": "band gap", "method": {"name": "HSE06, without phonons or spin–orbit coupling", "program": "dft", "known_error": "In our tests HSE06 left no gap in two magnets that are measured to have one of about 1 eV or more."}, "notes": ["The calculation keeps the crystal's symmetry, so it could miss a gap that needs orbitals or charges to order, or atoms to pair.", "The remaining notes are on the crystal's structure and ground state.", "r²SCAN+rVV10 can give a metal moments that are too large, or that the real one lacks, and can choose the wrong order."], "caution": "The crystal's structure or ground state is in some doubt; see the notes after the results.", "values": {"band_gap_eV": 0.0}, "structure": {"cell": {"a": 14.962, "b": 3.826, "c": 6.663, "beta": 116.46}, "sites": [["Zr", "2a", 0, 0, 0], ["V", "2d", 0, 0.5, 0.5], ["Te", "4i", 0.1275, 0, 0.7806], ["Te", "4i", 0.3672, 0, 0.691]], "relaxed_in": "r²SCAN+rVV10", "starting_structure": "a calculated one from the Alexandria database"}, "ground_state": {"method": "r²SCAN+rVV10", "program": "dft", "energy_above_hull_meV_per_atom": 80, "band_gap_eV": 0.0, "band_gap_with_spin_orbit_eV": 0.0, "magnetic_order": "antiferromagnetic", "kind_of_order_is_decided_in_this_method": false}, "notes_on_the_results": {"notes": ["The remaining notes are on the crystal's structure and ground state.", "The magnetic order is undecided, since the lowest states are too close to rank with confidence."]}, "run_times": {"this_property": ["HSE06 single point with band energies, 2 runs (24 atoms, 18 k-points, bands at 4 k-points, spin-polarised): 91 to 93 s each on 32 vCPUs (Intel Xeon).", "PBEsol+U single point, 4 runs (24 atoms, 8 k-points, spin-polarised): 18 to 29 s each on 4 vCPUs, summing to 88 s.", "PBEsol+U search for the lowest filling of the orbitals (24 atoms, 8 k-points, spin-polarised, light settings): 53 s on 4 vCPUs (AMD EPYC).", "Together these used 1.8 vCPU-hours."]}}